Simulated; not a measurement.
{"formula": "Ta2FePtSn2", "space_group": "I-42d", "property": "point defect", "of": {"defect": "Ta vacancy"}, "method": {"name": "HSE06 supercell at one k-point, with the atoms held where r²SCAN left them after a search in PBEsol, and corrected for its size", "program": "VASP 6.6.1, with our DFT code for the band gap and the permittivities, and pydefect 0.10.1 for the correction"}, "notes": ["Charges from +3 to −3 were calculated, in a supercell of 60 atoms whose images lie 11.4 Å apart. There, at one mean-value k-point, away from Γ, VASP relaxed 22 defect structures with PBEsol, and then, with r²SCAN, the best at each charge that the defect held. A relaxation stops, often at its first step in the second functional, once it is predicted to gain under 4 meV more in the first or 8 meV in the second, and that gain is counted. One that runs out of steps may have up to 50 meV left. The size correction (after Kumagai and Oba) uses a static permittivity of 31 to 32 by axis.", "The remaining notes are on the crystal's structure and ground state.", "r²SCAN puts the magnetic metals Cr, Fe and Co too low in energy beside many of their compounds, so one that has been made can seem unstable, most of all where that element is among its competing phases.", "In an intermetallic compound, boride, carbide or silicide of a transition metal, the gap in r²SCAN can be too wide as well as too narrow."], "caution": "Some of these results are doubtful; see the notes after them.", "structure": {"cell": {"a": 6.107, "c": 12.094}, "sites": [["Ta", "8d", 0.2348, 0.25, 0.125], ["Fe", "4a", 0, 0, 0], ["Pt", "4b", 0, 0, 0.5], ["Sn", "8d", 0.7638, 0.25, 0.125]], "relaxed_in": "r²SCAN", "starting_structure": "a calculated one from the Open Quantum Materials Database"}, "values": {"stable_charges": null, "transition_levels": null}, "ground_state": {"method": "r²SCAN", "program": "our DFT code", "energy_above_hull_meV_per_atom": 9, "magnetic_order": "none"}, "notes_on_the_results": {"notes": ["VASP then ran HSE06 on six of the defect's structures and on the perfect cell, with the atoms held. Those are the states that were stable in r²SCAN or might become so, and the hybrid hasn't tested any other charge. The valence-band top is the perfect cell's highest level, moved by r²SCAN's step from its k-point to the true top, and the gap of 1.4 eV is HSE06's by our DFT code. These values leave out spin–orbit coupling, which narrows the ground state's gap by 0.05 eV.", "Its levels in HSE06 aren't settled, since not every run finished soundly.", "Counting from the valence-band top, the study from r²SCAN's energies, in the same gap, has (0/−2) at 0.38 eV; (−2/−3) at 0.40 eV.", "These further numbers aren't settled. By HSE06's own states, at +2, +1, 0, −1 and −3, (+2/0) lies 0.64 eV above the valence-band top, (0/−1) lies 0.50 eV below the conduction-band bottom and (−1/−3) lies 0.50 eV below the conduction-band bottom.", "The remaining notes are on the crystal's structure and ground state.", "The crystal lies 9 meV per atom above another structure of this formula, one from our own calculations in space group R3m."], "on_the_method": {"known_error": "This sort of defect wasn't checked systematically, but donors' levels deeper than 0.1 eV were 0.3 eV from measured ones on average, and anion vacancies' 0.5 eV."}}, "run_times": {"this_property": ["Our DFT code, r²SCAN single point (12 atoms, 75 k-points): 12 s on 4 vCPUs (AMD EPYC).", "Our DFT code, HSE06 single point with band energies (12 atoms, 75 k-points, bands at 3 k-points): 88 s on 16 vCPUs (AMD EPYC).", "Our DFT code, r²SCAN single point with band energies (12 atoms, 75 k-points, bands at 4 k-points): 9 s on 4 vCPUs (AMD EPYC).", "Our DFT code, r²SCAN DFPT Γ-point phonons, permittivity and Born charges with their ground state (12 atoms, 5×5×5 k-mesh, further k-points of its own for the field's response): 99 s on 16 vCPUs (AMD EPYC).", "pydefect, finite-size charge corrections, 29 runs: 2 to 3 s each on 4 vCPUs, summing to 67 s.", "Its runs, timed or not, include those on the perfect crystal, and the semilocal search for the defect's structures."]}}